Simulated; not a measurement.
{"material": "amorphous SiO₂/largely crystalline HfO₂ with an oxide layer of 50% Ca and 50% Sm", "family": "dipole layers between amorphous silica and largely crystalline hafnia", "design": {"dopant": "Sm", "codopant": "Ca", "share": 50}, "added_cations_1e14_per_cm2": {"Ca": 3.63, "Sm": 3.63}, "method": "Learned potentials made this structure. NEP89 quenched the two films, and PET-MAD relaxed them, and then, with every mass set to 25 u, melted the middle of the stack at 5000 K, held it at 3200 K for 4.5 ps, cooled it to 1400 K in 9 ps and then to 100 K, and relaxed it. r²SCAN in our DFT code at 500 eV (PAW, Γ point, dipole correction) then relaxed it for up to 12 steps, towards 0.12 eV/Å. Atoms tagged 0 stayed where the potentials put them, and those tagged 2 moved as one body. The undoped stacks' and crystalline oxides' values were calculated beforehand in our DFT code, with the same PAW files. A threshold shift is the vacuum step of a blank, which is the same stack with a layer of HfO₂, less this stack's. The learned potential is poor for open 4f shells, so it melted Y in place of Sm, and only the DFT relaxation tells the two apart. There Sm is trivalent, with its 4f electrons held in the core, so their levels are left out of the gap.", "check_against_measurements": "This method missed its check: for six elements, differences between mean shifts were 0.32 V off, where 0.25 was allowed and predicting no change gives 0.44. That supports a large change's direction, and not its size. The other quantities are unchecked. No measured shift was compared for Ca. No measured shift was compared for Sm.", "limits": "There is no silicon channel, gate metal or fixed charge, and the layer was put at the interface by hand. The potentials have no explicit long-range electrostatics. PET-MAD's energies favour large dipoles more than r²SCAN's do, so it probably exaggerates differences between layers. The slab's free faces can set its gap. The melt's height is fixed by an assumed volume for each oxide, which the added thickness mostly repeats.", "note": "This is one small glass. Its step scatters from glass to glass by 0.6 to 1.2 V, depending on the layer, so only the mean of many is a prediction. A state's shares are as our DFT code divides it among the atoms, and another division would give other shares.", "caution": "Some of these results are doubtful; see the notes after them.", "zero_of_the_shifts": "The blank only adds HfO₂ to HfO₂, which should shift nothing, yet its vacuum step lies 0.26 ± 0.05 V from that of the stack with no layer, for an unknown cause. So the zero of these shifts is unsure by about that much, and those from the blank were mostly more negative than the measured ones.", "threshold_shift_of_all_cells_V": {"mean": -0.645, "standard_error": 0.078, "cells": 128, "mean_from_the_stack_with_no_layer": -0.38}, "r2SCAN": {"vacuum_step_hafnia_less_silica_eV": -2.237, "slab_gap_eV": 3.614, "highest_filled_state_shares": {"O": 0.95, "Si": 0.04, "Hf": 0.0, "Sm": 0.0, "Ca": 0.01}, "lowest_empty_state_shares": {"O": 0.39, "Si": 0.0, "Hf": 0.61, "Sm": 0.0, "Ca": 0.0}, "threshold_shift_V": 0.849, "largest_force_left_eV_per_angstrom": 0.275, "dopants": {"Ca": {"effective_coordination_number": 4.81, "oxygen_bond_angstrom": 2.348, "share_of_its_oxygens_on_Si": 0.67, "share_of_its_oxygens_on_Hf": 0.29}, "Sm": {"effective_coordination_number": 4.55, "oxygen_bond_angstrom": 2.308, "share_of_its_oxygens_on_Si": 0.35, "share_of_its_oxygens_on_Hf": 0.59}}, "Si_O_Si_bridges": 44, "oxygens_on_one_Si": 9, "O_O_bonds": 0}, "structure_from_the_learned_potentials": {"cell_angstrom": [10.5, 10.5, 29.0], "elements": "O O O Si O O Si Si O O O O O O Si O O Si Si O O O Si O O Si Si Si Si O O O Si Si O O O O O O O O O Si O Si O O O O O O Si Si Si O Si O Si O Si O O Si O Si Si O O O O O O O Hf O O O Hf O O O Hf O O O O Hf Hf Hf O Hf Hf Hf O Hf Hf O Hf O Hf Hf O O O Hf Hf O O O O O Hf O O O Hf O O O Hf Hf O Hf O Hf Hf O O O O O O O O O Hf O O O O O O O O Sm Ca O O O Ca O Ca O O O Ca Sm O Sm Sm O", "tags": "001010111011001110000110000011110101011110001100110011000111111100001100212122211211121222112121112111212212211112122212222121111112221122221212111111111111111111", "positions_angstrom": [[1.993, 1.491, 8.836], [4.124, 2.274, 7.439], [2.112, 8.655, 12.554], [9.264, 4.665, 5.914], [8.715, 0.092, 10.52], [5.684, 2.677, 5.407], [5.296, 0.036, 9.344], [3.762, 4.013, 11.134], [8.694, 2.568, 9.374], [8.797, 4.752, 7.469], [9.956, 8.946, 12.283], [0.81, 5.714, 9.638], [2.145, 7.383, 7.899], [10.11, 0.345, 8.591], [6.551, 5.371, 10.808], [7.242, 9.206, 12.219], [3.527, 3.582, 9.606], [0.971, 0.713, 7.828], [4.201, 2.12, 5.833], [4.209, 0.537, 5.471], [8.827, 8.846, 5.924], [3.92, 2.671, 12.013], [8.27, 0.765, 9.06], [0.707, 1.694, 6.545], [6.186, 9.282, 5.903], [2.077, 8.446, 6.666], [9.853, 7.606, 6.234], [4.667, 9.713, 6.292], [3.356, 1.144, 11.666], [4.796, 8.183, 12.324], [0.091, 4.096, 11.78], [6.971, 4.804, 9.342], [0.854, 7.152, 8.863], [7.402, 4.82, 13.544], [7.365, 2.613, 7.538], [5.051, 4.956, 11.145], [4.688, 10.034, 7.88], [5.678, 9.114, 10.025], [0.579, 6.59, 12.149], [0.903, 8.228, 10.118], [1.776, 1.139, 11.691], [10.065, 7.369, 7.86], [2.804, 2.816, 5.26], [7.881, 3.848, 8.456], [4.112, 0.685, 10.273], [5.181, 4.007, 15.276], [1.689, 9.894, 7.271], [1.978, 3.761, 7.537], [8.11, 6.167, 14.119], [6.703, 6.964, 10.9], [3.549, 8.567, 5.991], [7.71, 10.076, 7.927], [3.622, 9.023, 13.105], [0.989, 5.268, 11.211], [2.926, 2.761, 8.406], [8.186, 3.61, 5.241], [1.425, 3.113, 6.152], [6.581, 1.021, 9.457], [8.665, 10.001, 12.014], [5.828, 4.721, 13.981], [6.098, 8.385, 11.368], [8.285, 3.58, 14.085], [3.946, 0.116, 12.86], [0.781, 8.17, 11.737], [9.304, 6.249, 5.498], [7.235, 2.443, 5.916], [7.643, 9.903, 6.317], [7.726, 0.898, 5.625], [7.517, 4.743, 11.93], [2.549, 4.99, 11.554], [0.268, 4.088, 5.581], [0.856, 7.983, 5.682], [8.262, 4.828, 23.706], [9.418, 8.32, 20.107], [1.718, 3.075, 23.33], [9.134, 2.831, 18.133], [8.26, 1.328, 23.702], [0.247, 10.076, 21.945], [9.633, 8.325, 22.231], [4.111, 1.347, 20.069], [6.907, 8.559, 19.511], [0.245, 3.077, 21.943], [5.281, 8.145, 18.378], [10.477, 8.226, 16.056], [8.989, 4.848, 19.854], [2.97, 10.083, 21.747], [4.103, 8.32, 20.116], [1.719, 10.076, 23.332], [1.719, 6.574, 23.326], [6.97, 6.575, 23.334], [1.47, 10.109, 17.853], [2.586, 3.126, 19.618], [4.385, 8.328, 22.229], [2.798, 10.098, 19.541], [3.013, 8.328, 23.698], [8.25, 10.064, 19.688], [8.035, 6.763, 19.652], [6.366, 6.215, 18.683], [6.966, 3.075, 23.331], [3.858, 6.691, 18.024], [7.985, 2.87, 19.718], [10.369, 4.867, 18.096], [0.57, 1.327, 23.758], [3.848, 2.966, 17.942], [3.013, 4.825, 23.697], [9.633, 1.326, 22.231], [0.178, 1.265, 18.089], [5.822, 8.33, 23.759], [5.495, 3.075, 21.941], [6.336, 3.954, 16.454], [9.413, 1.296, 20.119], [9.037, 0.704, 12.996], [5.341, 1.49, 18.291], [2.971, 6.577, 21.743], [1.222, 3.222, 17.887], [5.497, 6.578, 21.944], [4.38, 1.325, 22.231], [0.572, 4.829, 23.756], [9.548, 4.703, 16.35], [8.221, 10.076, 21.748], [6.968, 10.076, 23.331], [9.631, 4.826, 22.231], [8.263, 8.326, 23.704], [5.054, 4.809, 18.044], [0.572, 8.323, 23.757], [2.549, 6.531, 19.621], [0.223, 8.388, 18.028], [10.396, 1.536, 16.105], [1.618, 8.35, 19.649], [1.6, 1.341, 19.668], [1.427, 4.819, 19.868], [8.219, 6.576, 21.748], [0.247, 6.575, 21.937], [5.821, 4.826, 23.756], [6.901, 1.048, 19.526], [6.156, 8.173, 16.596], [4.384, 4.826, 22.227], [5.819, 1.325, 23.757], [2.966, 3.072, 21.744], [3.012, 1.328, 23.707], [4.031, 4.822, 19.937], [8.217, 3.08, 21.747], [1.202, 6.468, 17.91], [5.499, 10.077, 21.938], [4.405, 10.066, 18.129], [2.402, 3.252, 15.895], [10.239, 5.024, 13.945], [4.133, 4.995, 16.124], [6.239, 3.377, 18.967], [4.316, 2.688, 15.026], [10.059, 10.167, 14.733], [1.652, 4.936, 15.035], [2.67, 6.795, 15.776], [6.412, 1.082, 16.652], [7.967, 9.371, 15.033], [3.815, 8.706, 14.682], [10.281, 1.942, 11.188], [5.95, 9.896, 15.282], [9.112, 6.874, 18.001], [8.282, 7.446, 15.86], [8.341, 2.779, 16.036], [9.376, 10.074, 18.05]]}, "structure_after_r2SCAN": {"cell_angstrom": [10.5, 10.5, 29.0], "elements": "O O O Si O O Si Si O O O O O O Si O O Si Si O O O Si O O Si Si Si Si O O O Si Si O O O O O O O O O Si O Si O O O O O O Si Si Si O Si O Si O Si O O Si O Si Si O O O O O O O Hf O O O Hf O O O Hf O O O O Hf Hf Hf O Hf Hf Hf O Hf Hf O Hf O Hf Hf O O O Hf Hf O O O O O Hf O O O Hf O O O Hf Hf O Hf O Hf Hf O O O O O O O O O Hf O O O O O O O O Sm Ca O O O Ca O Ca O O O Ca Sm O Sm Sm O", "tags": "001010111011001110000110000011110101011110001100110011000111111100001100212122211211121222112121112111212212211112122212222121111112221122221212111111111111111111", "positions_angstrom": [[1.993, 1.491, 8.836], [4.124, 2.274, 7.439], [2.008, 8.508, 12.632], [9.264, 4.665, 5.914], [8.685, 0.148, 10.678], [5.684, 2.677, 5.407], [5.323, -0.08, 9.344], [3.8, 3.865, 11.196], [8.659, 2.541, 9.376], [8.797, 4.752, 7.469], [9.931, 8.854, 12.212], [0.935, 5.683, 9.533], [2.145, 7.383, 7.899], [10.11, 0.345, 8.591], [6.62, 5.138, 10.759], [7.153, 9.0, 12.213], [3.529, 3.495, 9.658], [0.971, 0.713, 7.828], [4.201, 2.12, 5.833], [4.209, 0.537, 5.471], [8.827, 8.846, 5.924], [3.655, 2.491, 12.066], [8.208, 0.748, 9.113], [0.707, 1.694, 6.545], [6.186, 9.282, 5.903], [2.077, 8.446, 6.666], [9.853, 7.606, 6.234], [4.667, 9.713, 6.292], [3.266, 0.905, 11.658], [4.64, 8.105, 12.021], [0.488, 3.878, 11.491], [6.823, 4.781, 9.186], [0.854, 7.152, 8.863], [8.078, 4.154, 13.053], [7.365, 2.613, 7.538], [5.251, 4.528, 11.3], [4.688, 10.034, 7.88], [5.857, 8.969, 9.878], [0.615, 6.452, 12.02], [0.891, 8.217, 10.101], [1.693, 0.778, 11.614], [10.065, 7.369, 7.86], [2.804, 2.816, 5.26], [7.881, 3.848, 8.456], [4.141, 0.461, 10.342], [5.925, 3.147, 14.868], [1.689, 9.894, 7.271], [1.978, 3.761, 7.537], [8.695, 5.47, 13.748], [6.648, 6.728, 10.989], [3.549, 8.567, 5.991], [7.71, 10.076, 7.927], [3.591, 8.804, 13.069], [1.195, 5.216, 11.066], [2.926, 2.761, 8.406], [8.186, 3.61, 5.241], [1.425, 3.113, 6.152], [6.551, 0.973, 9.499], [8.59, 9.864, 12.106], [6.565, 3.824, 13.56], [6.051, 8.198, 11.243], [9.104, 2.964, 13.39], [3.786, -0.067, 12.92], [0.752, 8.052, 11.696], [9.304, 6.249, 5.498], [7.235, 2.443, 5.916], [7.643, 9.903, 6.317], [7.726, 0.898, 5.625], [7.884, 4.451, 11.475], [2.77, 5.092, 11.52], [0.268, 4.088, 5.581], [0.856, 7.983, 5.682], [8.899, 3.969, 23.242], [10.061, 7.481, 19.67], [2.355, 2.216, 22.866], [9.797, 1.903, 17.59], [8.896, 0.47, 23.238], [0.883, 9.217, 21.481], [10.27, 7.466, 21.767], [4.764, 0.514, 19.636], [7.634, 7.719, 18.873], [0.881, 2.218, 21.479], [5.915, 7.328, 17.875], [11.139, 7.273, 15.656], [9.67, 3.964, 19.403], [3.606, 9.224, 21.283], [4.787, 7.455, 19.655], [2.355, 9.217, 22.868], [2.356, 5.716, 22.862], [7.606, 5.717, 22.87], [2.163, 9.238, 17.412], [3.277, 2.275, 19.137], [5.021, 7.469, 21.765], [3.46, 9.249, 19.08], [3.65, 7.469, 23.234], [8.942, 9.227, 19.206], [8.711, 5.903, 19.202], [7.126, 5.401, 18.062], [7.602, 2.216, 22.867], [4.552, 5.814, 17.586], [8.698, 2.02, 19.206], [11.078, 4.016, 17.614], [1.206, 0.468, 23.294], [4.55, 2.118, 17.487], [3.65, 3.966, 23.233], [10.269, 0.467, 21.767], [0.88, 0.438, 17.61], [6.458, 7.471, 23.295], [6.131, 2.216, 21.477], [7.099, 3.135, 16.021], [10.1, 0.443, 19.658], [8.639, 0.229, 13.462], [6.031, 0.663, 17.888], [3.608, 5.719, 21.279], [1.916, 2.36, 17.429], [6.134, 5.719, 21.48], [5.017, 0.466, 21.767], [1.208, 3.97, 23.292], [10.192, 3.89, 15.909], [8.857, 9.217, 21.284], [7.604, 9.217, 22.867], [10.267, 3.968, 21.767], [8.9, 7.467, 23.24], [5.756, 3.959, 17.578], [1.208, 7.464, 23.293], [3.235, 5.665, 19.163], [0.924, 7.525, 17.583], [11.25, 0.685, 15.606], [2.302, 7.484, 19.217], [2.27, 0.493, 19.2], [2.108, 3.956, 19.414], [8.856, 5.717, 21.284], [0.884, 5.716, 21.473], [6.457, 3.967, 23.292], [7.582, 0.201, 19.109], [6.506, 7.353, 16.013], [5.02, 3.967, 21.763], [6.455, 0.466, 23.293], [3.602, 2.213, 21.28], [3.648, 0.469, 23.242], [4.724, 3.976, 19.494], [8.853, 2.221, 21.283], [1.932, 5.607, 17.448], [6.136, 9.218, 21.474], [5.069, 9.255, 17.723], [2.998, 2.196, 15.25], [10.88, 4.505, 13.787], [4.888, 4.158, 15.66], [6.923, 2.548, 18.55], [5.152, 1.774, 14.639], [10.644, 9.216, 14.531], [2.351, 4.098, 14.668], [3.383, 5.945, 15.413], [7.147, 0.285, 16.289], [8.635, 8.422, 14.865], [3.984, 8.25, 14.505], [10.509, 1.861, 10.731], [6.647, 9.252, 14.735], [9.894, 5.958, 17.657], [8.691, 6.46, 15.671], [8.992, 1.801, 15.317], [10.075, 9.223, 17.566]]}, "notes_on_the_results": {"known_limit": "Where our DFT code holds a lanthanide's 4f shell in the core, it uses pslibrary's PAW files with an added f projector. That projector was set by agreement with VASP, so a repeat in VASP isn't wholly independent. "}, "run_times": ["melt and quench of 2 cells with the learned potential PET-MAD, 64 runs (162 atoms): 2,143 to 5,808 s each on 4 vCPUs (AMD EPYC, Intel Xeon).", "r²SCAN relaxation in our DFT code, 128 runs (162 atoms): 126 to 911 s each on 16 vCPUs (AMD EPYC, Intel Xeon).", "HSE06 single point in our DFT code, 4 runs (162 atoms): 661 to 1,191 s each on 16 vCPUs (AMD EPYC, Intel Xeon)."]}